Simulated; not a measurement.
{"material": "amorphous Si₄₀Al₃₀P₃₀ oxide", "nominal_atomic_percent": {"Al": 10.0, "O": 66.67, "P": 10.0, "Si": 13.33}, "how_its_cells_were_made": "The learned potential PET-MAD-S 1.6 cooled 6 melts of about 100 atoms (starting temperature 3900 to 4400 K) at 87 to 96 K/ps, with its pressure corrected to DFT's, to 45% of their starting temperature, and then to 300 K in a few ps. VASP, in r²SCAN+rVV10 without spin, then relaxed each glass's atoms and volume at 0 K. Springs kept the hot anions from pairing. So fast a quench leaves more disorder than a real glass has, and the composition may really crystallise or unmix.", "cell": "Number 2 of 6. One cell's values scatter about the glass's.", "atoms_in_the_cell": {"Al": 10, "O": 66, "P": 10, "Si": 13}, "structure": {"method": "A learned potential's quench, last relaxed in r²SCAN+rVV10 by our DFT code.", "cubic_cell_side_angstrom": 11.018, "positions_angstrom": {"Al": [[8.23, 4.09, 5.44], [3.45, 5.89, 4.05], [4.19, 10.97, 3.95], [10.92, 7.89, 4.26], [10.58, 0.0, 0.61], [1.91, 6.2, 10.54], [2.09, 3.4, 9.29], [10.51, 9.95, 8.33], [10.53, 4.95, 10.9], [6.27, 6.54, 9.45]], "O": [[5.06, 1.24, 4.74], [6.18, 4.95, 8.68], [5.13, 10.02, 2.89], [0.07, 6.69, 0.14], [4.85, 0.97, 7.28], [2.15, 2.78, 1.79], [10.63, 4.97, 7.14], [9.23, 0.6, 4.1], [10.19, 1.9, 0.53], [2.09, 6.68, 8.85], [9.13, 7.64, 1.37], [3.19, 9.05, 9.19], [2.92, 8.1, 6.77], [6.9, 1.36, 2.89], [3.21, 7.57, 4.34], [3.63, 2.99, 9.99], [7.37, 6.07, 2.45], [9.49, 5.17, 9.43], [9.19, 10.75, 1.77], [0.51, 6.26, 5.11], [4.8, 7.13, 10.05], [7.11, 5.19, 4.75], [9.26, 7.66, 4.96], [5.69, 3.33, 6.54], [10.52, 0.1, 9.8], [6.76, 10.46, 8.29], [4.49, 9.39, 0.41], [3.25, 2.62, 5.9], [7.41, 9.2, 6.25], [10.48, 9.55, 3.57], [7.85, 2.5, 5.06], [0.27, 7.4, 2.54], [1.03, 4.57, 10.03], [6.58, 10.82, 0.84], [0.41, 4.53, 1.59], [3.4, 5.13, 5.64], [7.73, 2.18, 0.56], [2.95, 0.8, 3.02], [3.4, 9.92, 5.13], [9.88, 2.68, 8.53], [8.92, 9.21, 8.26], [9.05, 2.74, 2.65], [1.3, 1.91, 9.0], [10.96, 9.17, 0.64], [2.99, 0.88, 0.47], [9.86, 4.38, 4.89], [1.18, 8.77, 5.12], [6.8, 7.89, 8.3], [9.13, 4.19, 0.67], [2.56, 7.62, 0.32], [5.09, 5.8, 3.43], [6.61, 7.54, 4.39], [6.77, 2.2, 8.59], [2.75, 5.04, 0.76], [2.52, 4.14, 7.74], [0.91, 0.5, 1.67], [1.19, 3.89, 5.6], [0.73, 8.83, 8.13], [2.38, 4.82, 3.19], [6.61, 8.31, 1.53], [7.39, 6.48, 10.77], [5.01, 0.69, 9.84], [7.98, 9.58, 3.66], [8.15, 4.11, 7.25], [10.64, 0.41, 7.4], [5.19, 2.1, 0.99]], "P": [[2.22, 1.2, 1.77], [1.89, 4.37, 1.8], [2.64, 3.99, 6.27], [9.28, 10.34, 3.22], [0.02, 4.96, 5.64], [6.53, 6.14, 3.74], [10.69, 7.79, 1.19], [9.08, 2.75, 1.08], [2.66, 8.61, 5.33], [7.48, 9.15, 7.82]], "Si": [[6.56, 1.32, 1.32], [5.66, 9.62, 1.46], [3.77, 8.27, 10.52], [4.2, 1.74, 10.76], [2.18, 8.16, 8.27], [10.86, 1.37, 8.67], [9.59, 4.23, 8.21], [7.9, 8.46, 4.86], [8.2, 1.81, 3.7], [6.58, 3.66, 7.88], [4.79, 2.03, 6.06], [7.6, 7.12, 1.16], [5.87, 0.81, 8.5]]}}, "density": {"method": "The volume that VASP's r²SCAN+rVV10 gave after the learned potential's quench.", "known_error": "It was 4% from the measured density (root mean square) in 45 oxide glasses and dense films.", "g_per_cm3": 2.48}, "thermal_conductivity": {"method": "Calculated by the harmonic theory of Allen and Feldman, in r²SCAN+rVV10 without spin, by our plane-wave PAW DFT code. That relaxed the cell's atoms again at its volume, to 0.003 eV/Å, and found its force constants by perturbation theory, at 500 eV and Γ. They were interpolated to 4×4×4 wavevectors, with the long-ranged forces of the Born charges. A mode's diffusivity sums its couplings to the others by the heat flux, and we gave that sum's delta function a Gaussian's standard deviation of 1.5 meV, which is four spacings of the lower half of the modes. The modes have Bose–Einstein statistics, and the structure is frozen at every temperature. Anharmonicity, the long free paths of sound waves, any electrons' heat and a film's interfaces are left out.", "known_error": "It usually reads low, and it failed its check on films. For about 55 bulk oxide glasses at room temperature, it gave a median 0.8 of the measured value, and 0.65 to 1.1 for eight in ten. About a quarter of those were measured as diffusivities, which we multiplied by our own heat capacities. For 19 oxide and nitride films the median was 0.8 too, but that range was 0.5 to 1.6, and it predicted the changes between one laboratory's films no better than assuming none. In–Zn and In–Ga–Zn oxides read 0.45 to 0.75, and no oxide of Hf or Zr could be checked. Other temperatures are nearly unchecked, and the cold values can be much lower still, as Si₃N₄'s was at 100 K.", "at_300_k_w_per_m_k": 0.952, "along_x_y_and_z_at_300_k_w_per_m_k": [0.923, 1.02, 0.917], "by_temperature_w_per_m_k": {"100 K": 0.491, "150 K": 0.671, "200 K": 0.795, "250 K": 0.885, "300 K": 0.952, "400 K": 1.04, "500 K": 1.1, "600 K": 1.14}}, "dielectric_response": {"method": "Perturbation theory in r²SCAN+rVV10 by our DFT code, on a shifted 2×2×2 mesh, with the ions' part from the harmonic modes at Γ. One soft mode can dominate that part in a cell.", "known_error": "These weren't themselves checked against measurements. In 356 oxide cells both constants were a median 2% above those of a method in VASP, whose static constant erred by about 25% against measured oxides. That one was 1.6 to 1.8 times too high for five of nine films with much La or Zr, and only 0.4 to 0.6 of the four highest measured constants, those of Nb₂O₅, SrTa₂O₆, LaLuO₃ and a bismuth borate.", "electronic_dielectric_constant": 2.3, "static_dielectric_constant": 4.53, "mean_born_charges_e": {"Al": 2.87, "O": -1.61, "P": 3.6, "Si": 3.19}}, "run_times": ["r²SCAN+rVV10 relaxation, perturbation theory with a field and Allen–Feldman sums in our DFT code (99 atoms): 353 s on 16 vCPUs (AMD EPYC)."]}